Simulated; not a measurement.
{"material": "amorphous Si₇₄N₂₆ at 2.586 g/cm³", "family": "covalent amorphous films", "design": {"base": "Si", "second": "N", "second_percent": 26, "third": null, "third_percent": 0, "fourth": null, "fourth_percent": 0, "packing": 101}, "nominal_atomic_percent": {"N": 26.0, "Si": 74.0}, "method": "One cell of this glass, which learned potentials quenched from the melt and DFT then relaxed. One cell's values scatter about the glass's. Springs hindered gas molecules from forming while it was hot, and where there is Si they also hinder any O from bonding to C or H. The density is an input. So fast a quench leaves far more dangling bonds than a real film has, and the composition may really crystallise or unmix. VASP then calculated the cells in r²SCAN+rVV10 at one k-point, without spin. A cell counts as relaxed if no force is over 0.15 eV/Å. A learned potential proposes how the ions follow a strain or a field, and directions in which it slides are pinned. That can leave one cell's modulus a fifth too high. The moduli are Voigt's averages, an upper bound. Neighbours are counted within 0.4 Å of the sum of their covalent radii but not across four-membered rings, and their means are over the atoms other than hydrogen. The mean bond length averages each kind of bond's median, and leaves out bonds to hydrogen. The formation energy is from the elements' crystals and molecules, whose runs had their own cutoff and k-meshes, with no correction. The electrons' responses are plain r²SCAN's. The spectrum is of independent electrons on a finer mesh, with the empty bands raised by HSE06's shift. The index is at 633 nm, from ε∞ in a finite field, with that spectrum's dispersion. A defect's absorption can pull a cell's index below √ε∞.", "check_against_measurements": {"summary": "Against measurements on deposited films, at their measured densities, this method's mean error, and its root-mean-square error in a change, were: Young's modulus 15% high and 31% (9 cases, and 4 with no value); index 31% high and 76% (10 cases, and 7 with no value); dielectric constant κ 4% low and 23% (13 cases, and 1 with no value). Over amorphous materials of all sorts, they were 1% high and 2% for 50 bond lengths, and 1% high and 13% for 53 coordination numbers. The index did no better than predicting no change. No formation energy or thermal conductivity was compared.", "properties": {"Young's modulus": {"bar": "missed, with an error in a change of 31%, against a bar of 22% and 143% for predicting no change", "least_change_taken_as_resolved": "37%"}, "dielectric constant κ": {"bar": "missed, with an error in a change of 23%, against a bar of 15% and 40% for predicting no change", "least_change_taken_as_resolved": "27%"}, "mean bond length": {"bar": "missed, with an error in a change of 2.7% among films, against a bar of 2% and 22% for predicting no change", "least_change_taken_as_resolved": "4%"}, "mean coordination number": {"bar": "missed, with an error in a change of 13% (15% among films), against a bar of 10% and 69% for predicting no change", "least_change_taken_as_resolved": "17%"}}, "failed": {"refractive index": "an error in a change of 76%, against a bar of 3.5% and 18% for predicting no change"}}, "atoms_in_the_cell": {"N": 26, "Si": 74}, "density_g_per_cm3": 2.586, "youngs_modulus_gpa": 157.602, "mean_coordination": 3.74, "mean_bond_length_angstrom": 2.096, "formation_energy_ev_per_atom": -0.281, "pressure_gpa": 0.752, "static_dielectric_constant": 13.835, "refractive_index": 3.743, "bulk_modulus_gpa": 107.956, "shear_modulus_gpa": 62.705, "electronic_dielectric_constant": 10.946, "hse06_gap_between_levels_at_gamma_ev": 1.099, "failures": [], "structure_from_the_learned_potential": {"cubic_cell_side_angstrom": 11.618, "positions_angstrom": {"N": [[0.313, 9.37, 0.408], [3.876, 11.113, 1.718], [3.063, 9.876, 4.29], [8.36, 1.625, 2.056], [6.557, 4.075, 5.35], [2.962, 9.157, 11.175], [8.535, 8.829, 1.593], [10.793, 1.391, 3.418], [5.325, 10.635, 11.024], [1.82, 4.099, 3.821], [7.754, 10.907, 3.127], [6.324, 1.493, 6.374], [4.19, 2.845, 4.858], [5.89, 1.325, 1.009], [6.276, 3.609, 2.561], [3.807, 0.412, 5.957], [2.307, 8.891, 2.183], [8.258, 1.875, 4.629], [10.135, 11.161, 1.57], [1.676, 1.479, 4.697], [1.101, 11.277, 2.568], [7.948, 11.119, 0.016], [3.282, 2.078, 2.334], [8.743, 2.916, 7.07], [5.686, 0.982, 3.664], [4.33, 5.247, 3.553]], "Si": [[2.624, 10.482, 2.722], [7.478, 0.935, 3.431], [10.082, 1.256, 1.847], [11.5, 10.154, 1.909], [9.959, 5.609, 7.882], [6.081, 1.845, 9.576], [2.718, 1.01, 10.516], [9.212, 10.385, 6.197], [6.862, 5.143, 1.855], [10.921, 8.417, 8.783], [8.042, 4.277, 0.059], [7.479, 2.683, 5.921], [6.62, 9.868, 7.941], [3.725, 10.719, 11.612], [6.988, 3.976, 9.692], [0.657, 8.71, 6.871], [2.675, 5.433, 3.148], [1.118, 7.267, 4.977], [6.436, 7.442, 10.914], [2.652, 2.594, 3.862], [8.323, 6.004, 3.502], [3.953, 6.431, 8.646], [9.884, 2.445, 4.379], [11.172, 4.925, 1.405], [5.382, 3.93, 4.026], [10.966, 2.826, 9.856], [9.731, 5.986, 11.565], [3.119, 4.534, 9.677], [10.212, 4.645, 3.536], [5.044, 1.299, 5.252], [4.769, 6.972, 3.176], [11.079, 1.071, 8.323], [6.425, 0.295, 11.327], [3.913, 2.447, 8.965], [11.094, 8.636, 3.667], [11.34, 10.263, 5.36], [7.104, 2.579, 1.391], [8.741, 8.765, 7.773], [3.707, 10.33, 5.841], [10.43, 2.521, 6.596], [7.952, 6.598, 7.409], [7.697, 9.787, 4.479], [2.826, 8.202, 3.682], [6.792, 0.599, 7.812], [8.966, 10.274, 10.41], [2.394, 2.527, 0.805], [8.848, 8.186, 3.207], [0.566, 5.002, 4.732], [8.992, 3.679, 8.645], [1.172, 11.408, 9.207], [2.402, 9.841, 7.828], [3.43, 8.608, 9.533], [1.786, 8.459, 0.632], [0.108, 4.426, 6.896], [3.357, 5.96, 6.433], [9.01, 11.546, 8.289], [7.125, 5.737, 5.456], [3.289, 4.74, 0.33], [11.121, 6.313, 9.74], [3.439, 3.463, 6.635], [8.57, 8.084, 0.016], [2.26, 1.281, 6.387], [11.508, 2.736, 0.575], [6.278, 6.095, 9.009], [5.254, 7.102, 5.462], [5.791, 9.303, 5.868], [1.593, 6.097, 1.125], [8.512, 10.553, 1.585], [0.499, 0.458, 3.993], [4.675, 0.976, 2.193], [0.865, 4.499, 9.103], [11.344, 10.028, 10.497], [5.566, 9.324, 9.906], [5.125, 6.362, 0.923]]}}, "structure_relaxed_by_dft": {"cubic_cell_side_angstrom": 11.618, "positions_angstrom": {"N": [[0.311, 9.356, 0.41], [3.876, 11.111, 1.731], [3.019, 9.825, 4.316], [8.373, 1.611, 2.043], [6.605, 4.063, 5.344], [2.953, 9.149, 11.169], [8.524, 8.829, 1.593], [10.798, 1.386, 3.4], [5.321, 10.63, 11.04], [1.866, 4.18, 3.86], [7.733, 10.901, 3.126], [6.334, 1.473, 6.357], [4.225, 2.871, 4.856], [5.898, 1.346, 0.992], [6.309, 3.616, 2.547], [3.775, 0.435, 5.898], [2.315, 8.856, 2.178], [8.277, 1.866, 4.621], [10.134, 11.15, 1.572], [1.662, 1.52, 4.684], [1.106, 11.258, 2.574], [7.947, 11.12, 0.009], [3.293, 2.097, 2.348], [8.77, 2.865, 7.084], [5.696, 1.001, 3.644], [4.388, 5.245, 3.533]], "Si": [[2.629, 10.451, 2.734], [7.484, 0.934, 3.429], [10.088, 1.242, 1.836], [11.494, 10.135, 1.919], [9.937, 5.557, 7.894], [6.076, 1.829, 9.562], [2.723, 1.007, 10.522], [9.189, 10.432, 6.201], [6.864, 5.176, 1.857], [10.894, 8.453, 8.769], [8.025, 4.317, 0.052], [7.507, 2.664, 5.928], [6.619, 9.849, 7.953], [3.714, 10.724, 11.614], [6.969, 3.952, 9.693], [0.655, 8.753, 6.871], [2.724, 5.517, 3.192], [0.965, 7.313, 4.969], [6.452, 7.43, 10.896], [2.663, 2.639, 3.881], [8.348, 6.004, 3.487], [3.966, 6.432, 8.64], [9.904, 2.436, 4.381], [11.19, 4.906, 1.409], [5.43, 3.926, 4.021], [10.97, 2.827, 9.849], [9.75, 5.99, 11.569], [3.136, 4.53, 9.676], [10.229, 4.625, 3.537], [5.051, 1.299, 5.233], [4.761, 6.983, 3.161], [11.085, 1.031, 8.353], [6.426, 0.297, 11.31], [3.912, 2.417, 8.949], [11.035, 8.69, 3.705], [11.316, 10.326, 5.372], [7.129, 2.587, 1.385], [8.714, 8.757, 7.724], [3.681, 10.343, 5.845], [10.471, 2.455, 6.602], [7.967, 6.589, 7.379], [7.666, 9.791, 4.499], [2.727, 8.146, 3.703], [6.774, 0.577, 7.805], [8.976, 10.262, 10.418], [2.401, 2.51, 0.817], [8.829, 8.201, 3.213], [0.563, 5.016, 4.768], [8.984, 3.633, 8.671], [1.167, 11.389, 9.243], [2.417, 9.869, 7.842], [3.45, 8.614, 9.517], [1.781, 8.438, 0.624], [0.103, 4.384, 6.918], [3.329, 5.964, 6.434], [8.997, 11.565, 8.306], [7.137, 5.743, 5.427], [3.302, 4.743, 0.334], [11.122, 6.336, 9.714], [3.477, 3.461, 6.608], [8.571, 8.069, 0.021], [2.242, 1.348, 6.399], [11.491, 2.71, 0.556], [6.288, 6.076, 8.987], [5.252, 7.084, 5.491], [5.754, 9.309, 5.878], [1.605, 6.09, 1.143], [8.503, 10.554, 1.587], [0.507, 0.471, 3.986], [4.686, 0.984, 2.183], [0.867, 4.517, 9.124], [11.331, 10.029, 10.505], [5.58, 9.318, 9.919], [5.128, 6.386, 0.921]]}}, "run_times": ["melt and quenches on learned NEPs in LAMMPS, and an anneal on PET-MAD-S 1.6, 6 runs (100 atoms): 4,450 to 7,091 s each on 4 vCPUs (AMD EPYC).", "r²SCAN+rVV10 relaxation in VASP, 6 runs (100 atoms): 409 to 1,230 s each on 16 vCPUs (AMD EPYC, Intel Xeon).", "r²SCAN response to a field in VASP, 3 runs (100 atoms): 723 to 2,934 s each on 16 vCPUs (AMD EPYC, Intel Xeon).", "r²SCAN+rVV10 force constants in VASP, 3 runs (100 atoms): 553 to 1,034 s each on 16 vCPUs (AMD EPYC, Intel Xeon).", "r²SCAN+rVV10 elastic constants in VASP, 6 runs (100 atoms): 902 to 1,538 s each on 16 vCPUs (AMD EPYC, Intel Xeon).", "HSE06 levels in VASP, 4 runs (100 atoms): 100 to 149 s each on 16 vCPUs (AMD EPYC, Intel Xeon).", "r²SCAN optical spectrum in VASP, 4 runs (100 atoms): 441 to 725 s each on 16 vCPUs (AMD EPYC, Intel Xeon).", "r²SCAN response to a field in VASP, with no result: 4,595 s on 16 vCPUs (AMD EPYC)."]}